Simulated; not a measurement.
{"material": "amorphous Ti₆₆W₂₂Nb₁₂ oxide", "nominal_atomic_percent": {"Nb": 3.66, "O": 69.51, "Ti": 20.12, "W": 6.71}, "how_its_cells_were_made": "The learned potential PET-MAD-S 1.6 cooled 6 melts of about 100 atoms (starting temperature 2700 to 3100 K) at 59 to 68 K/ps, with its pressure corrected to DFT's, to 45% of their starting temperature, and then to 300 K in a few ps. VASP, in r²SCAN+rVV10 without spin, then relaxed each glass's atoms and volume at 0 K. Springs kept the hot anions from pairing. So fast a quench leaves more disorder than a real glass has, and the composition may really crystallise or unmix.", "cell": "Number 5 of 6. One cell's values scatter about the glass's.", "atoms_in_the_cell": {"Nb": 4, "O": 71, "Ti": 20, "W": 7}, "structure": {"method": "A learned potential's quench, last relaxed in r²SCAN+rVV10 by our DFT code.", "cubic_cell_side_angstrom": 11.056, "positions_angstrom": {"Nb": [[0.07, 3.07, 1.54], [1.79, 7.24, 8.44], [8.07, 3.37, 10.43], [6.43, 9.38, 5.15]], "O": [[3.1, 7.4, 2.32], [2.71, 2.42, 9.23], [10.99, 1.97, 7.44], [8.77, 5.09, 9.66], [7.41, 5.75, 4.81], [7.86, 9.62, 6.51], [5.31, 7.86, 4.61], [4.0, 3.24, 4.86], [6.28, 10.78, 0.91], [0.32, 9.57, 0.57], [5.24, 5.75, 3.01], [6.21, 2.08, 5.51], [2.93, 8.92, 0.03], [4.76, 7.02, 10.97], [10.4, 4.82, 6.8], [1.93, 6.08, 9.86], [6.86, 2.92, 9.13], [4.97, 1.58, 10.46], [4.79, 2.86, 7.62], [1.54, 2.09, 2.58], [3.11, 8.98, 5.91], [10.38, 1.11, 1.69], [10.55, 4.19, 2.84], [5.93, 0.53, 8.1], [3.89, 10.07, 2.2], [9.81, 3.36, 0.32], [1.53, 3.78, 0.53], [6.34, 9.26, 9.8], [6.34, 6.15, 8.63], [8.5, 10.53, 8.83], [8.55, 6.75, 7.07], [5.05, 10.79, 4.83], [7.69, 10.8, 4.42], [6.62, 4.8, 0.06], [2.44, 4.38, 7.23], [8.43, 3.3, 4.13], [4.09, 4.56, 9.76], [0.54, 3.98, 9.06], [8.08, 5.92, 2.43], [7.36, 2.37, 0.76], [1.03, 6.83, 6.73], [6.14, 8.24, 1.66], [10.04, 9.61, 3.45], [10.19, 8.49, 5.86], [1.26, 10.54, 2.73], [7.66, 8.35, 4.11], [1.31, 10.96, 5.47], [10.07, 6.18, 4.67], [0.12, 0.13, 9.51], [3.57, 7.21, 7.94], [5.17, 5.6, 6.45], [3.1, 1.03, 4.14], [2.38, 4.56, 3.16], [3.26, 10.85, 9.35], [3.18, 6.32, 5.14], [10.6, 6.32, 0.38], [8.76, 9.97, 1.11], [1.42, 9.0, 8.87], [10.59, 7.12, 8.67], [4.27, 1.74, 2.18], [1.04, 2.85, 5.36], [10.19, 10.83, 6.78], [9.79, 0.93, 4.58], [3.48, 0.75, 7.04], [7.44, 4.02, 6.94], [8.26, 1.49, 6.69], [2.24, 0.55, 0.5], [5.65, 8.83, 6.94], [9.18, 2.04, 9.36], [6.54, 1.56, 3.12], [8.34, 7.8, 10.68]], "Ti": [[2.29, 2.99, 4.02], [5.03, 1.57, 4.15], [6.74, 6.81, 3.39], [8.95, 5.0, 3.7], [0.13, 1.16, 5.73], [4.07, 4.12, 6.54], [7.14, 9.18, 0.45], [6.79, 2.27, 7.37], [0.63, 3.74, 7.26], [9.28, 10.06, 5.21], [7.03, 5.65, 6.73], [6.74, 9.92, 8.19], [4.14, 7.55, 6.16], [1.77, 10.05, 10.33], [2.08, 4.19, 9.93], [4.14, 8.35, 1.27], [7.91, 1.67, 4.67], [5.87, 1.39, 1.18], [3.13, 10.78, 5.67], [3.5, 5.98, 3.41]], "W": [[10.24, 6.78, 6.36], [4.06, 1.32, 8.9], [10.37, 10.37, 1.84], [2.7, 0.38, 2.21], [9.58, 6.63, 10.11], [9.85, 0.63, 8.48], [5.45, 5.66, 10.08]]}}, "density": {"method": "The volume that VASP's r²SCAN+rVV10 gave after the learned potential's quench.", "known_error": "It was 4% from the measured density (root mean square) in 45 oxide glasses and dense films.", "g_per_cm3": 4.61}, "thermal_conductivity": {"method": "Calculated by the harmonic theory of Allen and Feldman, in r²SCAN+rVV10 without spin, by our plane-wave PAW DFT code. That relaxed the cell's atoms again at its volume, to 0.003 eV/Å, and found its force constants by perturbation theory, at 500 eV and Γ. They were interpolated to 4×4×4 wavevectors, with the long-ranged forces of the Born charges. A mode's diffusivity sums its couplings to the others by the heat flux, and we gave that sum's delta function a Gaussian's standard deviation of 1.1 meV, which is four spacings of the lower half of the modes. The modes have Bose–Einstein statistics, and the structure is frozen at every temperature. Anharmonicity, the long free paths of sound waves, any electrons' heat and a film's interfaces are left out.", "known_error": "It usually reads low, and it failed its check on films. For about 55 bulk oxide glasses at room temperature, it gave a median 0.8 of the measured value, and 0.65 to 1.1 for eight in ten. About a quarter of those were measured as diffusivities, which we multiplied by our own heat capacities. For 19 oxide and nitride films the median was 0.8 too, but that range was 0.5 to 1.6, and it predicted the changes between one laboratory's films no better than assuming none. In–Zn and In–Ga–Zn oxides read 0.45 to 0.75, and no oxide of Hf or Zr could be checked. Other temperatures are nearly unchecked, and the cold values can be much lower still, as Si₃N₄'s was at 100 K.", "at_300_k_w_per_m_k": 0.822, "along_x_y_and_z_at_300_k_w_per_m_k": [0.885, 0.839, 0.743], "by_temperature_w_per_m_k": {"100 K": 0.421, "150 K": 0.58, "200 K": 0.69, "250 K": 0.767, "300 K": 0.822, "400 K": 0.895, "500 K": 0.937, "600 K": 0.964}}, "dielectric_response": {"method": "Perturbation theory in r²SCAN+rVV10 by our DFT code, on a shifted 2×2×2 mesh, with the ions' part from the harmonic modes at Γ. One soft mode can dominate that part in a cell.", "known_error": "These weren't themselves checked against measurements. In 356 oxide cells both constants were a median 2% above those of a method in VASP, whose static constant erred by about 25% against measured oxides. That one was 1.6 to 1.8 times too high for five of nine films with much La or Zr, and only 0.4 to 0.6 of the four highest measured constants, those of Nb₂O₅, SrTa₂O₆, LaLuO₃ and a bismuth borate.", "electronic_dielectric_constant": 4.75, "static_dielectric_constant": 19.8, "mean_born_charges_e": {"Nb": 6.37, "O": -2.47, "Ti": 5.34, "W": 6.15}}, "run_times": ["r²SCAN+rVV10 relaxation, perturbation theory with a field and Allen–Feldman sums in our DFT code (102 atoms): 710 s on 16 vCPUs (Intel Xeon)."]}